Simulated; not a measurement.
{"formula": "C24H38Si2", "space_group": "P-1", "property": "Bader charges", "method": {"name": "r²SCAN+rVV10, with Bader's analysis of the density", "program": "our DFT code", "known_error": "In our tests on over 100 crystals, our DFT code's and VASP's mean charges of an element differed by 0.01 e in the median, and by about 0.3 e at most, in perchlorates, where our DFT code's match a calculation with all the electrons."}, "notes": ["Sites are numbered by element in the order of the structure's list, and are given only where an element's atoms differ by 0.05 e or more.", "A Bader charge is not an oxidation state: in a salt it's usually smaller, and in an alloy it also counts how the atoms share the space.", "Our own script averages the atoms' charges, and gives any maximum of the density on a bond between two like atoms of a non-metal or metalloid to those atoms.", "The remaining notes are on the crystal's structure and ground state.", "In a crystal of molecules, the gap in r²SCAN+rVV10 was typically 35 to 45% narrower than by G₀W₀ in our tests."], "structure": {"cell": {"a": 6.969, "b": 8.822, "c": 9.309, "alpha": 79.79, "beta": 73.4, "gamma": 78}, "sites": [["Si", "2i", 0.2136, 0.3649, 0.2442], ["C", "2i", 0.0245, 0.5452, 0.2876], ["C", "2i", 0.1529, 0.1999, 0.3961], ["C", "2i", 0.1761, 0.0245, 0.8152], ["C", "2i", 0.1915, 0.3127, 0.0636], ["C", "2i", 0.3216, 0.8807, 0.8585], ["C", "2i", 0.3614, 0.7522, 0.2801], ["C", "2i", 0.3674, 0.7937, 0.6023], ["C", "2i", 0.394, 0.7686, 0.744], ["C", "2i", 0.4268, 0.6215, 0.3921], ["C", "2i", 0.4385, 0.6515, 0.5323], ["C", "2i", 0.4885, 0.3922, 0.2296], ["C", "2i", 0.4865, 0.4668, 0.3631], ["H", "2i", -0.0101, 0.1984, 0.4268], ["H", "2i", 0.0341, 0.5886, 0.3875], ["H", "2i", 0.0422, 0.6393, 0.1937], ["H", "2i", 0.0462, 0.9911, 0.7923], ["H", "2i", 0.037, 0.2887, 0.085], ["H", "2i", 0.1284, 0.4822, 0.6902], ["H", "2i", 0.1194, 0.0985, 0.9056], ["H", "2i", 0.1973, 0.2106, 0.4967], ["H", "2i", 0.2052, 0.81, 0.3226], ["H", "2i", 0.2111, 0.4071, 0.9699], ["H", "2i", 0.2319, 0.0881, 0.3572], ["H", "2i", 0.2505, 0.0949, 0.7138], ["H", "2i", 0.2477, 0.8193, 0.9673], ["H", "2i", 0.2967, 0.2085, 0.0261], ["H", "2i", 0.2974, 0.9029, 0.5506], ["H", "2i", 0.3713, 0.7106, 0.1744], ["H", "2i", 0.4586, 0.8413, 0.2542], ["H", "2i", 0.4512, 0.9173, 0.8803], ["H", "2i", 0.4539, 0.5433, 0.8812]], "relaxed_in": "r²SCAN+rVV10", "starting_structure": "a measured one from the Crystallography Open Database"}, "values": {"mean_charges_e": {"Si": 2.89, "C": -0.27, "H": 0.02}, "charges_of_unlike_sites_e": {"C1": -0.81, "C2": -0.8, "C3": -0.01, "C4": -0.78, "C5": 0.04, "C6": -0.01, "C7": -0.07, "C8": -0.06, "C9": 0.0, "C10": -0.04, "C11": -0.64, "C12": -0.06}, "mean_basin_volumes_Å3": {"Si": 4.7, "C": 10.9, "H": 6.8}}, "ground_state": {"method": "r²SCAN+rVV10", "program": "our DFT code", "energy_above_hull_meV_per_atom": 80, "magnetic_order": "none"}, "notes_on_the_results": {"notes": ["The remaining notes are on the crystal's structure and ground state.", "Its volume ends 7% smaller than in the measured structure from which it began. The calculation leaves out thermal and zero-point expansion."]}, "run_times": {"this_property": ["Our DFT code, r²SCAN+rVV10 single point with Bader charges (64 atoms, 84 k-points): 47 s on 16 vCPUs (Intel Xeon)."]}}